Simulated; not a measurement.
{"series": "The ions of HfCp₄₋ₙClₙ, in the gas", "what_changes": "the number of Cp ligands that Cl replaces, n", "about": "These values are gathered from the members' own records, and the series may have further members that aren't given here. A pair of members is compared in the methods that have both. The methods disagree on it if two put it in opposite orders, each by more than any stated margin, and it's otherwise too close to tell if one is within that margin. Signs are counted likewise. A percentage is null where the mean size is within the margin. Agreement between methods doesn't show that they're right.", "quantities": [{"quantity": "the vertical ionisation energy, in eV", "methods_and_checks": ["Single points in PySCF, in a triple-zeta basis with diffuse functions (quadruple zeta for CCSD(T)), on ωB97X-D3(BJ) structures, with a shared spin–orbit shift and, unless the value is vertical, zero-point energy. A member may never have been made. The check that follows covers only the members that are marked as within it. On 24 measured vertical ionisation energies of transition metals' compounds (d⁰ and d¹⁰ halides and oxides, metallocenes and two carbonyls), ωB97M-V is off by a mean of 0.22 eV (2.3%), which passes the limit of 5% that was set beforehand, as do its trends."], "members": [{"member": "HfCp2Cl2", "ωB97M-V": 8.74, "PBE0-D3(BJ)": 8.39, "r²SCAN-D4": 8.19, "B2GP-PLYP-D3(BJ)": 8.55}, {"member": "HfCpCl3", "ωB97M-V": 9.82, "PBE0-D3(BJ)": 9.59, "r²SCAN-D4": 9.39, "B2GP-PLYP-D3(BJ)": 9.8}, {"member": "HfCl4", "ωB97M-V": 11.99, "PBE0-D3(BJ)": 11.47, "r²SCAN-D4": 11.15, "B2GP-PLYP-D3(BJ)": 11.83, "CCSD(T)": 12.06}], "agreement": {"margin": 0.05, "all methods": {"on_each_member's_sign": {"agree": 3, "disagree": 0}, "on_each_pair's_order": {"agree": 3, "disagree": 0}}, "PBE0-D3(BJ) against ωB97M-V": {"on_each_member's_sign": {"agree": 3, "disagree": 0}, "on_each_pair's_order": {"agree": 3, "disagree": 0}, "mean_difference": -0.367, "mean_absolute_difference_as_percent_of_the_mean_size": 3.6, "mean_absolute_difference_in_changes_between_members_as_percent_of_their_mean_size": 8.9}, "r²SCAN-D4 against ωB97M-V": {"on_each_member's_sign": {"agree": 3, "disagree": 0}, "on_each_pair's_order": {"agree": 3, "disagree": 0}, "mean_difference": -0.607, "mean_absolute_difference_as_percent_of_the_mean_size": 6.0, "mean_absolute_difference_in_changes_between_members_as_percent_of_their_mean_size": 12.6}, "B2GP-PLYP-D3(BJ) against ωB97M-V": {"on_each_member's_sign": {"agree": 3, "disagree": 0}, "on_each_pair's_order": {"agree": 3, "disagree": 0}, "mean_difference": -0.123, "mean_absolute_difference_as_percent_of_the_mean_size": 1.2, "mean_absolute_difference_in_changes_between_members_as_percent_of_their_mean_size": 5.2}}}, {"quantity": "the adiabatic ionisation energy, in eV", "methods_and_checks": ["Single points in PySCF, in a triple-zeta basis with diffuse functions (quadruple zeta for CCSD(T)), on ωB97X-D3(BJ) structures, with a shared spin–orbit shift and, unless the value is vertical, zero-point energy. A member may never have been made. Each ion has the lowest form that any start reached. Other isomers weren't searched for, and may lie lower. The check that follows covers only the members that are marked as within it. On 23 measured adiabatic ionisation energies of transition metals' compounds (small oxides, carbonyls, Cp compounds and three monofluorides), ωB97M-V is off by a mean of 0.22 eV (2.9%), which passes the limit of 5% that was set beforehand, as do its trends."], "members": [{"member": "HfCp2Cl2", "ωB97M-V": 8.43, "PBE0-D3(BJ)": 8.16, "r²SCAN-D4": 7.99, "B2GP-PLYP-D3(BJ)": 8.32}, {"member": "HfCpCl3", "ωB97M-V": 9.32, "PBE0-D3(BJ)": 9.2, "r²SCAN-D4": 9.06, "B2GP-PLYP-D3(BJ)": 9.34}, {"member": "HfCl4", "ωB97M-V": 11.42, "PBE0-D3(BJ)": 11.23, "r²SCAN-D4": 11.2, "B2GP-PLYP-D3(BJ)": 11.41, "CCSD(T)": 11.51}], "agreement": {"margin": 0.05, "all methods": {"on_each_member's_sign": {"agree": 3, "disagree": 0}, "on_each_pair's_order": {"agree": 3, "disagree": 0}}, "PBE0-D3(BJ) against ωB97M-V": {"on_each_member's_sign": {"agree": 3, "disagree": 0}, "on_each_pair's_order": {"agree": 3, "disagree": 0}, "mean_difference": -0.193, "mean_absolute_difference_as_percent_of_the_mean_size": 2.0, "mean_absolute_difference_in_changes_between_members_as_percent_of_their_mean_size": 5.0}, "r²SCAN-D4 against ωB97M-V": {"on_each_member's_sign": {"agree": 3, "disagree": 0}, "on_each_pair's_order": {"agree": 3, "disagree": 0}, "mean_difference": -0.307, "mean_absolute_difference_as_percent_of_the_mean_size": 3.2, "mean_absolute_difference_in_changes_between_members_as_percent_of_their_mean_size": 7.4}, "B2GP-PLYP-D3(BJ) against ωB97M-V": {"on_each_member's_sign": {"agree": 3, "disagree": 0}, "on_each_pair's_order": {"agree": 3, "disagree": 0}, "mean_difference": -0.0333, "mean_absolute_difference_as_percent_of_the_mean_size": 0.5, "mean_absolute_difference_in_changes_between_members_as_percent_of_their_mean_size": 4.3}}}, {"quantity": "the adiabatic electron affinity, in eV", "methods_and_checks": ["Single points in PySCF, in a triple-zeta basis with diffuse functions (quadruple zeta for CCSD(T)), on ωB97X-D3(BJ) structures, with a shared spin–orbit shift and, unless the value is vertical, zero-point energy. A member may never have been made. Each ion has the lowest form that any start reached. Other isomers weren't searched for, and may lie lower. The check that follows covers only the members that are marked as within it. On 36 measured adiabatic electron affinities of transition metals' compounds (mostly oxides and carbonyls, with only two halides), ωB97M-V is off by a mean of 0.20 eV (9.8%), which passes the limit of 12% that was set beforehand, as do its trends."], "members": [{"member": "HfCp2Cl2", "ωB97M-V": 0.59, "PBE0-D3(BJ)": 0.61, "r²SCAN-D4": 0.65, "B2GP-PLYP-D3(BJ)": 0.52}, {"member": "HfCpCl3", "ωB97M-V": 0.71, "PBE0-D3(BJ)": 0.7, "r²SCAN-D4": 0.71, "B2GP-PLYP-D3(BJ)": 0.61}, {"member": "HfCl4", "ωB97M-V": 1.18, "PBE0-D3(BJ)": 1.12, "r²SCAN-D4": 1.12, "B2GP-PLYP-D3(BJ)": 1.07, "CCSD(T)": 1.14}], "agreement": {"margin": 0.05, "all methods": {"on_each_member's_sign": {"agree": 3, "disagree": 0}, "on_each_pair's_order": {"agree": 3, "disagree": 0}}, "PBE0-D3(BJ) against ωB97M-V": {"on_each_member's_sign": {"agree": 3, "disagree": 0}, "on_each_pair's_order": {"agree": 3, "disagree": 0}, "mean_difference": -0.0167, "mean_absolute_difference_as_percent_of_the_mean_size": 3.6, "mean_absolute_difference_in_changes_between_members_as_percent_of_their_mean_size": 13.6}, "r²SCAN-D4 against ωB97M-V": {"on_each_member's_sign": {"agree": 3, "disagree": 0}, "on_each_pair's_order": {"agree": 3, "disagree": 0}, "mean_difference": 0.0, "mean_absolute_difference_as_percent_of_the_mean_size": 4.8, "mean_absolute_difference_in_changes_between_members_as_percent_of_their_mean_size": 20.3}, "B2GP-PLYP-D3(BJ) against ωB97M-V": {"on_each_member's_sign": {"agree": 3, "disagree": 0}, "on_each_pair's_order": {"agree": 3, "disagree": 0}, "mean_difference": -0.0933, "mean_absolute_difference_as_percent_of_the_mean_size": 11.3, "mean_absolute_difference_in_changes_between_members_as_percent_of_their_mean_size": 6.8}}}, {"quantity": "the peak of the total cross section for ionisation by electrons, in Å²", "methods_and_checks": ["The binary-encounter-Bethe (BEB) model, on PySCF's Hartree–Fock orbitals with its threshold moved to DFT's ionisation energy, or on G₀W₀'s levels from ωB97X-D3(BJ). Both have core potentials beyond Ne. On 1 measured peak cross section of a transition metal's compound, BEB on Hartree–Fock's levels is off by 0.30 Å² (2.0%), but that is too few to judge."], "members": [{"member": "HfCp2Cl2", "BEB on Hartree–Fock's levels": 30.6, "BEB on G₀W₀'s levels": 35.3}, {"member": "HfCpCl3", "BEB on Hartree–Fock's levels": 22.6, "BEB on G₀W₀'s levels": 25.7}, {"member": "HfCl4", "BEB on Hartree–Fock's levels": 15.4, "BEB on G₀W₀'s levels": 17.0}], "agreement": {"BEB on G₀W₀'s levels against BEB on Hartree–Fock's levels": {"on_each_member's_sign": {"agree": 3, "disagree": 0}, "on_each_pair's_order": {"agree": 3, "disagree": 0}, "mean_difference": 3.13, "mean_absolute_difference_as_percent_of_the_mean_size": 13.7, "mean_absolute_difference_in_changes_between_members_as_percent_of_their_mean_size": 20.4}}}, {"quantity": "the mean static electronic polarisability, in Å³", "methods_and_checks": ["ωB97M-V without its VV10 term, in PySCF, with all electrons in x2c-TZVPPall and diffuse functions. The polarisability is the electronic part alone, from the dipole in small static fields. The check that follows covers only the members that are marked as within it. On 16 measured polarisabilities (of hydrides, halides, three metallocenes and OsO4), ωB97M-V is off by a mean of 0.31 Å³ (3.6%), which passes the limit of 6% that was set beforehand, as do its trends."], "members": [{"member": "HfCp2Cl2", "ωB97M-V": 24.4}, {"member": "HfCpCl3", "ωB97M-V": 19.1}, {"member": "HfCl4", "ωB97M-V": 13.9}]}]}